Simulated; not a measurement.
{"material": "amorphous Ge₀.₉Y₀.₁O₁.₉₅ on GaN", "family": "amorphous insulators on GaN and silicon carbide", "design": {"channel": "GaN", "host": "Ge", "guest": "Y", "share": 0.1, "nitrogen": 0}, "what": "one periodic stack of amorphous Ge₀.₉Y₀.₁O₁.₉₅ and GaN(0001), with two interfaces", "formula": "Ga120Y4Ge36H18N120O87", "method": "Quenched from the melt with the learned potential PET-MAD, and partly relaxed in r²SCAN with the channel's inner planes held. The barriers use this stack's line-up, HSE06 edges for the channel, and dielectric-dependent PBE0 edges for the vibrating glass. The channel is two mirrored halves, whose backs are capped with hydrogen and face each other across a gap.", "check_against_measurements": {"summary": "Barriers for holes were compared with 18 photoemission values from three groups, mostly of simple oxides on GaN. A change of insulator within one group's values was 0.63 eV off, against 1.03 eV for predicting no change, but among the metal oxides alone it was hardly better than predicting no change. Barriers for electrons failed the same check (1.6 eV off, no better than no change), and oxynitrides, the interface's own dipole and the other properties are unchecked.", "properties": {"barrier for holes": {"bar": "missed, with an error in a change of 0.63 eV, where 0.5 was allowed and predicting no change gives 1.03", "least_change_taken_as_resolved": "0.65 eV"}}, "failed": {"barrier for electrons": "an error in a change of 1.63 eV, against a bar of 0.50 and 1.60 for predicting no change"}}, "known_limit": "Against 12 measured cases on GaN and SiC, ten of this method's conduction edges were within about 0.8 eV, as often high as low. MgO's was about 3 eV too low, and that of an oxide of Al and Ti 1.5 eV too high. So a change in the barrier for electrons between insulators was no better than predicting none.", "caveats": ["By our own rule, a cell is partly crystallised if its cations' strongest Bragg peak is over half a perfect crystal's. Glassy ones have 0.15 to 0.4 of it, and some lie between.", "The hybrid's gaps of these glasses can miss those of real films by about 2 eV either way. Silica's is 9.9 eV against a measured 8.9 (Afanas'ev and Stesmans, 2000), and MgO's barriers on GaN are 2.3 eV for holes and 0.1 for electrons, against a measured 1.2 and 2.8 (Supardan and colleagues, 2019)."], "quench_ps": 13.8, "partly_crystallised": false, "strongest_bragg_peak_of_the_cations": 0.254, "barriers_ev": {"electrons": 0.535, "holes": 2.564}, "r2scan_gap_at_one_k_point_ev": 2.397, "largest_force_left_ev_angstrom": 0.065, "structure_from_learned_potential": {"lattice_angstrom": [[9.567, 5.524, 0.0], [-9.567, 5.524, 0.0], [0.0, 0.0, 49.018]], "sites_fractional": [["Ga", 0.9964, 0.4942, 0.5722], ["Ga", 0.1652, 0.8319, 0.5722], ["Ga", 0.0008, 0.003, 0.5715], ["Ga", 0.1683, 0.3323, 0.5734], ["Ga", 0.3315, 0.6629, 0.5734], ["Ga", 0.3344, 0.168, 0.5721], ["Ga", 0.5073, 0.5017, 0.5722], ["Ga", 0.6698, 0.8322, 0.5702], ["Ga", 0.4966, 0.9887, 0.5754], ["Ga", 0.6629, 0.3324, 0.5713], ["Ga", 0.8338, 0.6658, 0.5714], ["Ga", 0.8332, 0.1671, 0.5734], ["N", 0.1635, 0.6627, 0.5598], ["N", 0.3359, 0.9981, 0.5607], ["N", 0.1685, 0.1675, 0.559], ["N", 0.3372, 0.4999, 0.5601], ["N", 0.4982, 0.8293, 0.5596], ["N", 0.4986, 0.3326, 0.5581], ["N", 0.6712, 0.6677, 0.5576], ["N", 0.8341, 0.0038, 0.5581], ["N", 0.6618, 0.1613, 0.5613], ["N", 0.8314, 0.4978, 0.5586], ["N", 0.9993, 0.8337, 0.5592], ["N", 0.0001, 0.3295, 0.5593], ["Ga", 0.1662, 0.6658, 0.5199], ["Ga", 0.3345, 0.0001, 0.5202], ["Ga", 0.167, 0.1673, 0.5196], ["Ga", 0.334, 0.5, 0.5202], ["Ga", 0.4994, 0.8331, 0.5198], ["Ga", 0.4996, 0.3335, 0.5191], ["Ga", 0.6673, 0.6666, 0.5187], ["Ga", 0.8338, 0.0011, 0.5192], ["Ga", 0.6658, 0.1652, 0.5204], ["Ga", 0.8332, 0.4998, 0.5193], ["Ga", 0.9996, 0.8334, 0.5195], ["Ga", 1.0, 0.3322, 0.5198], ["N", 0.0, 0.5, 0.5064], ["N", 0.1667, 0.8333, 0.5064], ["N", 0.0, 0.0, 0.5064], ["N", 0.1667, 0.3333, 0.5064], ["N", 0.3333, 0.6667, 0.5064], ["N", 0.3333, 0.1667, 0.5064], ["N", 0.5, 0.5, 0.5064], ["N", 0.6667, 0.8333, 0.5064], ["N", 0.5, 0.0, 0.5064], ["N", 0.6667, 0.3333, 0.5064], ["N", 0.8333, 0.6667, 0.5064], ["N", 0.8333, 0.1667, 0.5064], ["Ga", 0.0, 0.5, 0.4664], ["Ga", 0.1667, 0.8333, 0.4664], ["Ga", 0.0, 0.0, 0.4664], ["Ga", 0.1667, 0.3333, 0.4664], ["Ga", 0.3333, 0.6667, 0.4664], ["Ga", 0.3333, 0.1667, 0.4664], ["Ga", 0.5, 0.5, 0.4664], ["Ga", 0.6667, 0.8333, 0.4664], ["Ga", 0.5, 0.0, 0.4664], ["Ga", 0.6667, 0.3333, 0.4664], ["Ga", 0.8333, 0.6667, 0.4664], ["Ga", 0.8333, 0.1667, 0.4664], ["N", 0.1667, 0.6667, 0.4534], ["N", 0.3333, 1.0, 0.4534], ["N", 0.1667, 0.1667, 0.4534], ["N", 0.3333, 0.5, 0.4534], ["N", 0.5, 0.8333, 0.4534], ["N", 0.5, 0.3333, 0.4534], ["N", 0.6667, 0.6667, 0.4534], ["N", 0.8333, 1.0, 0.4534], ["N", 0.6667, 0.1667, 0.4534], ["N", 0.8333, 0.5, 0.4534], ["N", 0.0, 0.8333, 0.4534], ["N", 1.0, 0.3333, 0.4534], ["Ga", 0.1667, 0.6667, 0.4134], ["Ga", 0.3333, 1.0, 0.4134], ["Ga", 0.1667, 0.1667, 0.4134], ["Ga", 0.3333, 0.5, 0.4134], ["Ga", 0.5, 0.8333, 0.4134], ["Ga", 0.5, 0.3333, 0.4134], ["Ga", 0.6667, 0.6667, 0.4134], ["Ga", 0.8333, 1.0, 0.4134], ["Ga", 0.6667, 0.1667, 0.4134], ["Ga", 0.8333, 0.5, 0.4134], ["Ga", 0.0, 0.8333, 0.4134], ["Ga", 1.0, 0.3333, 0.4134], ["N", 0.0, 0.5, 0.4004], ["N", 0.1667, 0.8333, 0.4004], ["N", 0.0, 0.0, 0.4004], ["N", 0.1667, 0.3333, 0.4004], ["N", 0.3333, 0.6667, 0.4004], ["N", 0.3333, 0.1667, 0.4004], ["N", 0.5, 0.5, 0.4004], ["N", 0.6667, 0.8333, 0.4004], ["N", 0.5, 0.0, 0.4004], ["N", 0.6667, 0.3333, 0.4004], ["N", 0.8333, 0.6667, 0.4004], ["N", 0.8333, 0.1667, 0.4004], ["Ga", 0.0, 0.5, 0.3605], ["Ga", 0.1667, 0.8333, 0.3605], ["Ga", 0.0, 0.0, 0.3605], ["Ga", 0.1667, 0.3333, 0.3605], ["Ga", 0.3333, 0.6667, 0.3605], ["Ga", 0.3333, 0.1667, 0.3605], ["Ga", 0.5, 0.5, 0.3605], ["Ga", 0.6667, 0.8333, 0.3605], ["Ga", 0.5, 0.0, 0.3605], ["Ga", 0.6667, 0.3333, 0.3605], ["Ga", 0.8333, 0.6667, 0.3605], ["Ga", 0.8333, 0.1667, 0.3605], ["N", 0.1667, 0.6667, 0.3474], ["N", 0.3333, 1.0, 0.3474], ["N", 0.1667, 0.1667, 0.3474], ["N", 0.3333, 0.5, 0.3474], ["N", 0.5, 0.8333, 0.3474], ["N", 0.5, 0.3333, 0.3474], ["N", 0.6667, 0.6667, 0.3474], ["N", 0.8333, 1.0, 0.3474], ["N", 0.6667, 0.1667, 0.3474], ["N", 0.8333, 0.5, 0.3474], ["N", 0.0, 0.8333, 0.3474], ["N", 1.0, 0.3333, 0.3474], ["H", 0.3333, 1.0, 0.3266], ["H", 0.1667, 0.1667, 0.3266], ["H", 0.3333, 0.5, 0.3266], ["H", 0.5, 0.8333, 0.3266], ["H", 0.6667, 0.6667, 0.3266], ["H", 0.6667, 0.1667, 0.3266], ["H", 0.8333, 0.5, 0.3266], ["H", 0.0, 0.8333, 0.3266], ["H", 1.0, 0.3333, 0.3266], ["Ga", 0.999, 0.4974, 0.9995], ["Ga", 0.1679, 0.8345, 0.9984], ["Ga", 0.9994, 0.9959, 0.0011], ["Ga", 0.1731, 0.3314, 0.0045], ["Ga", 0.3382, 0.6712, 0.9996], ["Ga", 0.3346, 0.176, 0.9988], ["Ga", 0.5047, 0.5016, 0.9984], ["Ga", 0.6727, 0.8387, 0.0022], ["Ga", 0.5019, 0.0061, 0.9996], ["Ga", 0.6714, 0.3345, 0.0009], ["Ga", 0.8358, 0.664, 0.9986], ["Ga", 0.8374, 0.1664, 0.9985], ["N", 0.1684, 0.6662, 0.0118], ["N", 0.3326, 0.0058, 0.0121], ["N", 0.1655, 0.1628, 0.0141], ["N", 0.3372, 0.5016, 0.0128], ["N", 0.5038, 0.8397, 0.0132], ["N", 0.5044, 0.3366, 0.0129], ["N", 0.6716, 0.6695, 0.013], ["N", 0.8366, 0.0026, 0.0143], ["N", 0.6731, 0.1688, 0.013], ["N", 0.8352, 0.5, 0.014], ["N", 0.0011, 0.8301, 0.0129], ["N", 0.0051, 0.3323, 0.0126], ["Ga", 0.1667, 0.6668, 0.0521], ["Ga", 0.3328, 0.0008, 0.0521], ["Ga", 0.1666, 0.165, 0.0537], ["Ga", 0.3353, 0.5014, 0.053], ["Ga", 0.5007, 0.8347, 0.0529], ["Ga", 0.5006, 0.3339, 0.0526], ["Ga", 0.668, 0.6667, 0.0526], ["Ga", 0.8339, 0.0007, 0.0533], ["Ga", 0.6677, 0.1668, 0.0526], ["Ga", 0.8334, 0.5004, 0.053], ["Ga", 1.0, 0.8319, 0.0524], ["Ga", 0.9994, 0.3329, 0.0529], ["N", 0.0, 0.5, 0.066], ["N", 0.1667, 0.8333, 0.066], ["N", 0.0, 0.0, 0.066], ["N", 0.1667, 0.3333, 0.066], ["N", 0.3333, 0.6667, 0.066], ["N", 0.3333, 0.1667, 0.066], ["N", 0.5, 0.5, 0.066], ["N", 0.6667, 0.8333, 0.066], ["N", 0.5, 0.0, 0.066], ["N", 0.6667, 0.3333, 0.066], ["N", 0.8333, 0.6667, 0.066], ["N", 0.8333, 0.1667, 0.066], ["Ga", 0.0, 0.5, 0.106], ["Ga", 0.1667, 0.8333, 0.106], ["Ga", 0.0, 0.0, 0.106], ["Ga", 0.1667, 0.3333, 0.106], ["Ga", 0.3333, 0.6667, 0.106], ["Ga", 0.3333, 0.1667, 0.106], ["Ga", 0.5, 0.5, 0.106], ["Ga", 0.6667, 0.8333, 0.106], ["Ga", 0.5, 0.0, 0.106], ["Ga", 0.6667, 0.3333, 0.106], ["Ga", 0.8333, 0.6667, 0.106], ["Ga", 0.8333, 0.1667, 0.106], ["N", 0.1667, 0.6667, 0.119], ["N", 0.3333, 1.0, 0.119], ["N", 0.1667, 0.1667, 0.119], ["N", 0.3333, 0.5, 0.119], ["N", 0.5, 0.8333, 0.119], ["N", 0.5, 0.3333, 0.119], ["N", 0.6667, 0.6667, 0.119], ["N", 0.8333, 1.0, 0.119], ["N", 0.6667, 0.1667, 0.119], ["N", 0.8333, 0.5, 0.119], ["N", 0.0, 0.8333, 0.119], ["N", 1.0, 0.3333, 0.119], ["Ga", 0.1667, 0.6667, 0.159], ["Ga", 0.3333, 1.0, 0.159], ["Ga", 0.1667, 0.1667, 0.159], ["Ga", 0.3333, 0.5, 0.159], ["Ga", 0.5, 0.8333, 0.159], ["Ga", 0.5, 0.3333, 0.159], ["Ga", 0.6667, 0.6667, 0.159], ["Ga", 0.8333, 1.0, 0.159], ["Ga", 0.6667, 0.1667, 0.159], ["Ga", 0.8333, 0.5, 0.159], ["Ga", 0.0, 0.8333, 0.159], ["Ga", 1.0, 0.3333, 0.159], ["N", 0.0, 0.5, 0.172], ["N", 0.1667, 0.8333, 0.172], ["N", 0.0, 0.0, 0.172], ["N", 0.1667, 0.3333, 0.172], ["N", 0.3333, 0.6667, 0.172], ["N", 0.3333, 0.1667, 0.172], ["N", 0.5, 0.5, 0.172], ["N", 0.6667, 0.8333, 0.172], ["N", 0.5, 0.0, 0.172], ["N", 0.6667, 0.3333, 0.172], ["N", 0.8333, 0.6667, 0.172], ["N", 0.8333, 0.1667, 0.172], ["Ga", 0.0, 0.5, 0.2119], ["Ga", 0.1667, 0.8333, 0.2119], ["Ga", 0.0, 0.0, 0.2119], ["Ga", 0.1667, 0.3333, 0.2119], ["Ga", 0.3333, 0.6667, 0.2119], ["Ga", 0.3333, 0.1667, 0.2119], ["Ga", 0.5, 0.5, 0.2119], ["Ga", 0.6667, 0.8333, 0.2119], ["Ga", 0.5, 0.0, 0.2119], ["Ga", 0.6667, 0.3333, 0.2119], ["Ga", 0.8333, 0.6667, 0.2119], ["Ga", 0.8333, 0.1667, 0.2119], ["N", 0.1667, 0.6667, 0.225], ["N", 0.3333, 1.0, 0.225], ["N", 0.1667, 0.1667, 0.225], ["N", 0.3333, 0.5, 0.225], ["N", 0.5, 0.8333, 0.225], ["N", 0.5, 0.3333, 0.225], ["N", 0.6667, 0.6667, 0.225], ["N", 0.8333, 1.0, 0.225], ["N", 0.6667, 0.1667, 0.225], ["N", 0.8333, 0.5, 0.225], ["N", 0.0, 0.8333, 0.225], ["N", 1.0, 0.3333, 0.225], ["H", 0.3333, 1.0, 0.2458], ["H", 0.1667, 0.1667, 0.2458], ["H", 0.3333, 0.5, 0.2458], ["H", 0.5, 0.8333, 0.2458], ["H", 0.6667, 0.6667, 0.2458], ["H", 0.6667, 0.1667, 0.2458], ["H", 0.8333, 0.5, 0.2458], ["H", 0.0, 0.8333, 0.2458], ["H", 1.0, 0.3333, 0.2458], ["Ge", 0.4831, 0.6891, 0.8375], ["Ge", 0.6256, 0.9561, 0.8031], ["O", 0.8329, 0.4527, 0.7716], ["O", 0.8277, 0.8125, 0.7011], ["O", 0.0283, 0.6143, 0.9237], ["O", 0.2023, 0.6935, 0.766], ["O", 0.6811, 0.2607, 0.8649], ["O", 0.1177, 0.021, 0.7086], ["O", 0.6859, 0.8498, 0.9623], ["O", 0.2129, 0.5113, 0.9115], ["Ge", 0.8517, 0.5013, 0.9461], ["Ge", 0.8537, 0.0026, 0.9482], ["O", 0.5423, 0.344, 0.8109], ["Ge", 0.0555, 0.022, 0.9052], ["O", 0.6722, 0.241, 0.7373], ["O", 0.4584, 0.1667, 0.6575], ["Ge", 0.5269, 0.6945, 0.9508], ["O", 0.5345, 0.5504, 0.9624], ["O", 0.3303, 0.6705, 0.8206], ["O", 0.3345, 0.3094, 0.8509], ["O", 0.7743, 0.4214, 0.6515], ["Ge", 0.1053, 0.4142, 0.721], ["O", 0.6697, 0.3358, 0.9626], ["O", 0.4833, 0.8674, 0.7809], ["O", 0.2275, 0.2195, 0.754], ["O", 0.2119, 0.2268, 0.6556], ["O", 0.168, 0.5767, 0.7056], ["Ge", 0.9721, 0.8782, 0.7231], ["O", 0.4322, 0.1037, 0.7779], ["O", 0.5242, 0.7079, 0.9157], ["O", 0.9484, 0.4422, 0.9644], ["Ge", 0.1707, 0.8046, 0.7445], ["O", 0.5723, 0.5355, 0.6071], ["O", 0.1349, 0.2901, 0.7055], ["O", 0.6433, 0.7591, 0.7475], ["O", 0.8026, 0.1334, 0.6121], ["O", 0.1021, 0.6107, 0.8675], ["Ge", 0.3143, 0.7662, 0.7938], ["O", 0.4978, 0.9591, 0.6158], ["O", 0.9836, 0.9851, 0.9642], ["O", 0.7626, 0.4419, 0.9142], ["Ge", 0.8299, 0.9909, 0.6204], ["O", 0.6298, 0.1067, 0.8183], ["O", 0.8568, 0.642, 0.6106], ["O", 0.5454, 0.5699, 0.6955], ["O", 0.3174, 0.6686, 0.6104], ["Ge", 0.3815, 0.5619, 0.9008], ["O", 0.3374, 0.1805, 0.6087], ["O", 0.5404, 0.5722, 0.8323], ["Ge", 0.0731, 0.5247, 0.8977], ["O", 0.3144, 0.4101, 0.7989], ["O", 0.9906, 0.0228, 0.6083], ["O", 0.8377, 0.139, 0.9616], ["Ge", 0.0206, 0.7472, 0.6304], ["O", 0.8215, 0.9643, 0.656], ["O", 0.378, 0.0688, 0.8553], ["O", 0.509, 0.4137, 0.6516], ["O", 0.3203, 0.2753, 0.968], ["Ge", 0.8186, 0.433, 0.7376], ["Ge", 0.5665, 0.1788, 0.9428], ["Ge", 0.7508, 0.1786, 0.7135], ["O", 0.2658, 0.8708, 0.8131], ["O", 0.4036, 0.5118, 0.7439], ["Ge", 0.6844, 0.4968, 0.6266], ["O", 0.205, 0.0866, 0.8152], ["O", 0.4106, 0.4253, 0.9099], ["O", 0.9387, 0.3491, 0.8951], ["Ge", 0.5554, 0.0975, 0.853], ["O", 0.6939, 0.8399, 0.6067], ["O", 0.7631, 0.4987, 0.7129], ["Ge", 0.5075, 0.584, 0.6599], ["O", 0.3784, 0.6908, 0.9634], ["O", 0.0044, 0.7393, 0.7298], ["O", 0.1812, 0.3608, 0.6098], ["O", 0.8461, 0.6392, 0.9617], ["O", 0.4939, 0.0351, 0.9634], ["O", 0.6866, 0.1863, 0.6825], ["Ge", 0.4331, 0.4001, 0.8217], ["Ge", 0.4199, 0.7914, 0.6341], ["O", 0.3939, 0.6452, 0.8689], ["O", 0.4399, 0.1985, 0.9247], ["Ge", 0.2727, 0.0137, 0.7926], ["Ge", 0.3601, 0.2303, 0.6417], ["Ge", 0.2727, 0.3874, 0.7648], ["O", 0.5142, 0.9329, 0.8619], ["O", 0.05, 0.6336, 0.6506], ["Ge", 0.9527, 0.4585, 0.6417], ["O", 0.287, 0.8617, 0.7171], ["O", 0.3851, 0.2612, 0.7069], ["Ge", 0.5167, 0.6509, 0.7236], ["O", 0.9178, 0.3507, 0.7201], ["O", 0.7662, 0.0361, 0.7213], ["Y", 0.5816, 0.3431, 0.6904], ["O", 0.9446, 0.4343, 0.6071], ["O", 0.3207, 0.5114, 0.6594], ["O", 0.9245, 0.9433, 0.7512], ["O", 0.7052, 0.6477, 0.6531], ["Ge", 0.179, 0.3627, 0.6446], ["O", 0.6641, 0.1544, 0.9174], ["O", 0.539, 0.7536, 0.6511], ["O", 0.4636, 0.7607, 0.7095], ["Ge", 0.3424, 0.2794, 0.9322], ["Ge", 0.1444, 0.803, 0.9283], ["Y", 0.6359, 0.2629, 0.7863], ["Ge", 0.2553, 0.128, 0.8497], ["Ge", 0.7635, 0.302, 0.8973], ["O", 0.1309, 0.4121, 0.7564], ["Ge", 0.3096, 0.7443, 0.6963], ["O", 0.1576, 0.8421, 0.6092], ["O", 0.2768, 0.8425, 0.9056], ["O", 0.0238, 0.3614, 0.6569], ["Y", 0.6361, 0.1659, 0.6375], ["O", 0.1841, 0.8454, 0.9618], ["O", 0.3321, 0.8099, 0.6632], ["Ge", 0.765, 0.937, 0.7497], ["O", 0.7601, 0.0278, 0.7791], ["O", 0.6347, 0.841, 0.826], ["O", 0.108, 0.0374, 0.8701], ["O", 0.1598, 0.9268, 0.7655], ["Ge", 0.8327, 0.8172, 0.6656], ["O", 0.6441, 0.3314, 0.6089], ["O", 0.1722, 0.1799, 0.92], ["O", 0.8888, 0.0037, 0.913], ["Ge", 0.2189, 0.1964, 0.718], ["O", 0.9946, 0.847, 0.6543], ["O", 0.0372, 0.8637, 0.9148], ["Y", 0.2844, 0.8108, 0.8637]]}, "structure_after_r2scan": {"lattice_angstrom": [[9.567, 5.524, 0.0], [-9.567, 5.524, 0.0], [0.0, 0.0, 49.018]], "sites_fractional": [["Ga", 0.996, 0.4947, 0.5722], ["Ga", 0.1647, 0.8327, 0.5723], ["Ga", 1.0, 0.0029, 0.5715], ["Ga", 0.1677, 0.3333, 0.5733], ["Ga", 0.3311, 0.6637, 0.5734], ["Ga", 0.3337, 0.1685, 0.572], ["Ga", 0.5064, 0.5022, 0.5721], ["Ga", 0.6683, 0.832, 0.5702], ["Ga", 0.4962, 0.9893, 0.5752], ["Ga", 0.6624, 0.333, 0.5713], ["Ga", 0.8342, 0.6664, 0.5713], ["Ga", 0.8326, 0.1676, 0.5732], ["N", 0.1634, 0.6636, 0.56], ["N", 0.3355, 0.9987, 0.5608], ["N", 0.1675, 0.1679, 0.5592], ["N", 0.3366, 0.5006, 0.5602], ["N", 0.4975, 0.8299, 0.5596], ["N", 0.4982, 0.3331, 0.5582], ["N", 0.6711, 0.6682, 0.5578], ["N", 0.8332, 0.0038, 0.5582], ["N", 0.6612, 0.162, 0.5614], ["N", 0.831, 0.4983, 0.5588], ["N", 0.9992, 0.8342, 0.5592], ["N", 0.9995, 0.3301, 0.5594], ["Ga", 0.1662, 0.666, 0.5199], ["Ga", 0.3344, 0.0001, 0.5202], ["Ga", 0.1668, 0.1674, 0.5196], ["Ga", 0.3339, 0.5002, 0.5201], ["Ga", 0.4992, 0.8331, 0.5197], ["Ga", 0.4996, 0.3336, 0.5191], ["Ga", 0.6674, 0.6667, 0.5188], ["Ga", 0.8336, 0.0011, 0.5191], ["Ga", 0.6656, 0.1653, 0.5203], ["Ga", 0.8331, 0.5, 0.5192], ["Ga", 0.9996, 0.8335, 0.5194], ["Ga", 0.0, 0.3324, 0.5197], ["N", 0.0, 0.5, 0.5064], ["N", 0.1667, 0.8333, 0.5064], ["N", 0.0, 0.0, 0.5064], ["N", 0.1667, 0.3333, 0.5064], ["N", 0.3333, 0.6667, 0.5064], ["N", 0.3333, 0.1667, 0.5064], ["N", 0.5, 0.5, 0.5064], ["N", 0.6667, 0.8333, 0.5064], ["N", 0.5, 0.0, 0.5064], ["N", 0.6667, 0.3333, 0.5064], ["N", 0.8333, 0.6667, 0.5064], ["N", 0.8333, 0.1667, 0.5064], ["Ga", 0.0, 0.5, 0.4664], ["Ga", 0.1667, 0.8333, 0.4664], ["Ga", 0.0, 0.0, 0.4664], ["Ga", 0.1667, 0.3333, 0.4664], ["Ga", 0.3333, 0.6667, 0.4664], ["Ga", 0.3333, 0.1667, 0.4664], ["Ga", 0.5, 0.5, 0.4664], ["Ga", 0.6667, 0.8333, 0.4664], ["Ga", 0.5, 0.0, 0.4664], ["Ga", 0.6667, 0.3333, 0.4664], ["Ga", 0.8333, 0.6667, 0.4664], ["Ga", 0.8333, 0.1667, 0.4664], ["N", 0.1667, 0.6667, 0.4534], ["N", 0.3333, 1.0, 0.4534], ["N", 0.1667, 0.1667, 0.4534], ["N", 0.3333, 0.5, 0.4534], ["N", 0.5, 0.8333, 0.4534], ["N", 0.5, 0.3333, 0.4534], ["N", 0.6667, 0.6667, 0.4534], ["N", 0.8333, 1.0, 0.4534], ["N", 0.6667, 0.1667, 0.4534], ["N", 0.8333, 0.5, 0.4534], ["N", 0.0, 0.8333, 0.4534], ["N", 1.0, 0.3333, 0.4534], ["Ga", 0.1667, 0.6667, 0.4134], ["Ga", 0.3333, 1.0, 0.4134], ["Ga", 0.1667, 0.1667, 0.4134], ["Ga", 0.3333, 0.5, 0.4134], ["Ga", 0.5, 0.8333, 0.4134], ["Ga", 0.5, 0.3333, 0.4134], ["Ga", 0.6667, 0.6667, 0.4134], ["Ga", 0.8333, 1.0, 0.4134], ["Ga", 0.6667, 0.1667, 0.4134], ["Ga", 0.8333, 0.5, 0.4134], ["Ga", 0.0, 0.8333, 0.4134], ["Ga", 1.0, 0.3333, 0.4134], ["N", 0.0, 0.5, 0.4004], ["N", 0.1667, 0.8333, 0.4004], ["N", 0.0, 0.0, 0.4004], ["N", 0.1667, 0.3333, 0.4004], ["N", 0.3333, 0.6667, 0.4004], ["N", 0.3333, 0.1667, 0.4004], ["N", 0.5, 0.5, 0.4004], ["N", 0.6667, 0.8333, 0.4004], ["N", 0.5, 0.0, 0.4004], ["N", 0.6667, 0.3333, 0.4004], ["N", 0.8333, 0.6667, 0.4004], ["N", 0.8333, 0.1667, 0.4004], ["Ga", 0.0, 0.5, 0.3605], ["Ga", 0.1667, 0.8333, 0.3605], ["Ga", 0.0, 0.0, 0.3605], ["Ga", 0.1667, 0.3333, 0.3605], ["Ga", 0.3333, 0.6667, 0.3605], ["Ga", 0.3333, 0.1667, 0.3605], ["Ga", 0.5, 0.5, 0.3605], ["Ga", 0.6667, 0.8333, 0.3605], ["Ga", 0.5, 0.0, 0.3605], ["Ga", 0.6667, 0.3333, 0.3605], ["Ga", 0.8333, 0.6667, 0.3605], ["Ga", 0.8333, 0.1667, 0.3605], ["N", 0.1667, 0.6667, 0.3474], ["N", 0.3333, 1.0, 0.3474], ["N", 0.1667, 0.1667, 0.3474], ["N", 0.3333, 0.5, 0.3474], ["N", 0.5, 0.8333, 0.3474], ["N", 0.5, 0.3333, 0.3474], ["N", 0.6667, 0.6667, 0.3474], ["N", 0.8333, 1.0, 0.3474], ["N", 0.6667, 0.1667, 0.3474], ["N", 0.8333, 0.5, 0.3474], ["N", 0.0, 0.8333, 0.3474], ["N", 1.0, 0.3333, 0.3474], ["H", 0.3333, 1.0, 0.3266], ["H", 0.1667, 0.1667, 0.3266], ["H", 0.3333, 0.5, 0.3266], ["H", 0.5, 0.8333, 0.3266], ["H", 0.6667, 0.6667, 0.3266], ["H", 0.6667, 0.1667, 0.3266], ["H", 0.8333, 0.5, 0.3266], ["H", 0.0, 0.8333, 0.3266], ["H", 1.0, 0.3333, 0.3266], ["Ga", 0.9967, 0.4954, 0.9992], ["Ga", 0.1657, 0.8344, 0.9986], ["Ga", 0.9963, 0.9956, 0.0011], ["Ga", 0.1772, 0.3293, 0.0008], ["Ga", 0.3352, 0.6694, 0.9999], ["Ga", 0.3287, 0.1752, 0.0005], ["Ga", 0.5033, 0.504, 0.9989], ["Ga", 0.6697, 0.8382, 0.0025], ["Ga", 0.5003, 0.0061, 0.9998], ["Ga", 0.6689, 0.334, 0.0012], ["Ga", 0.8339, 0.6641, 0.9991], ["Ga", 0.8357, 0.1673, 0.9987], ["N", 0.1656, 0.6659, 0.0116], ["N", 0.3309, 0.0056, 0.0122], ["N", 0.161, 0.1605, 0.0148], ["N", 0.3355, 0.5011, 0.0129], ["N", 0.5013, 0.8391, 0.0132], ["N", 0.5009, 0.3361, 0.0125], ["N", 0.6701, 0.67, 0.0132], ["N", 0.8338, 0.0024, 0.0142], ["N", 0.6712, 0.169, 0.0131], ["N", 0.8334, 0.4992, 0.014], ["N", 0.999, 0.8304, 0.0129], ["N", 0.0075, 0.332, 0.0114], ["Ga", 0.1661, 0.6665, 0.0521], ["Ga", 0.3325, 0.0006, 0.0524], ["Ga", 0.1657, 0.1657, 0.0539], ["Ga", 0.3338, 0.5003, 0.0528], ["Ga", 0.5002, 0.8346, 0.053], ["Ga", 0.5003, 0.3341, 0.0528], ["Ga", 0.6677, 0.6668, 0.0528], ["Ga", 0.8336, 0.0008, 0.0534], ["Ga", 0.6676, 0.1668, 0.0528], ["Ga", 0.8335, 0.5004, 0.0531], ["Ga", 0.9997, 0.8324, 0.0525], ["Ga", 0.0009, 0.333, 0.0522], ["N", 0.0, 0.5, 0.066], ["N", 0.1667, 0.8333, 0.066], ["N", 0.0, 0.0, 0.066], ["N", 0.1667, 0.3333, 0.066], ["N", 0.3333, 0.6667, 0.066], ["N", 0.3333, 0.1667, 0.066], ["N", 0.5, 0.5, 0.066], ["N", 0.6667, 0.8333, 0.066], ["N", 0.5, 0.0, 0.066], ["N", 0.6667, 0.3333, 0.066], ["N", 0.8333, 0.6667, 0.066], ["N", 0.8333, 0.1667, 0.066], ["Ga", 0.0, 0.5, 0.106], ["Ga", 0.1667, 0.8333, 0.106], ["Ga", 0.0, 0.0, 0.106], ["Ga", 0.1667, 0.3333, 0.106], ["Ga", 0.3333, 0.6667, 0.106], ["Ga", 0.3333, 0.1667, 0.106], ["Ga", 0.5, 0.5, 0.106], ["Ga", 0.6667, 0.8333, 0.106], ["Ga", 0.5, 0.0, 0.106], ["Ga", 0.6667, 0.3333, 0.106], ["Ga", 0.8333, 0.6667, 0.106], ["Ga", 0.8333, 0.1667, 0.106], ["N", 0.1667, 0.6667, 0.119], ["N", 0.3333, 1.0, 0.119], ["N", 0.1667, 0.1667, 0.119], ["N", 0.3333, 0.5, 0.119], ["N", 0.5, 0.8333, 0.119], ["N", 0.5, 0.3333, 0.119], ["N", 0.6667, 0.6667, 0.119], ["N", 0.8333, 1.0, 0.119], ["N", 0.6667, 0.1667, 0.119], ["N", 0.8333, 0.5, 0.119], ["N", 0.0, 0.8333, 0.119], ["N", 1.0, 0.3333, 0.119], ["Ga", 0.1667, 0.6667, 0.159], ["Ga", 0.3333, 1.0, 0.159], ["Ga", 0.1667, 0.1667, 0.159], ["Ga", 0.3333, 0.5, 0.159], ["Ga", 0.5, 0.8333, 0.159], ["Ga", 0.5, 0.3333, 0.159], ["Ga", 0.6667, 0.6667, 0.159], ["Ga", 0.8333, 1.0, 0.159], ["Ga", 0.6667, 0.1667, 0.159], ["Ga", 0.8333, 0.5, 0.159], ["Ga", 0.0, 0.8333, 0.159], ["Ga", 1.0, 0.3333, 0.159], ["N", 0.0, 0.5, 0.172], ["N", 0.1667, 0.8333, 0.172], ["N", 0.0, 0.0, 0.172], ["N", 0.1667, 0.3333, 0.172], ["N", 0.3333, 0.6667, 0.172], ["N", 0.3333, 0.1667, 0.172], ["N", 0.5, 0.5, 0.172], ["N", 0.6667, 0.8333, 0.172], ["N", 0.5, 0.0, 0.172], ["N", 0.6667, 0.3333, 0.172], ["N", 0.8333, 0.6667, 0.172], ["N", 0.8333, 0.1667, 0.172], ["Ga", 0.0, 0.5, 0.2119], ["Ga", 0.1667, 0.8333, 0.2119], ["Ga", 0.0, 0.0, 0.2119], ["Ga", 0.1667, 0.3333, 0.2119], ["Ga", 0.3333, 0.6667, 0.2119], ["Ga", 0.3333, 0.1667, 0.2119], ["Ga", 0.5, 0.5, 0.2119], ["Ga", 0.6667, 0.8333, 0.2119], ["Ga", 0.5, 0.0, 0.2119], ["Ga", 0.6667, 0.3333, 0.2119], ["Ga", 0.8333, 0.6667, 0.2119], ["Ga", 0.8333, 0.1667, 0.2119], ["N", 0.1667, 0.6667, 0.225], ["N", 0.3333, 1.0, 0.225], ["N", 0.1667, 0.1667, 0.225], ["N", 0.3333, 0.5, 0.225], ["N", 0.5, 0.8333, 0.225], ["N", 0.5, 0.3333, 0.225], ["N", 0.6667, 0.6667, 0.225], ["N", 0.8333, 1.0, 0.225], ["N", 0.6667, 0.1667, 0.225], ["N", 0.8333, 0.5, 0.225], ["N", 0.0, 0.8333, 0.225], ["N", 1.0, 0.3333, 0.225], ["H", 0.3333, 1.0, 0.2458], ["H", 0.1667, 0.1667, 0.2458], ["H", 0.3333, 0.5, 0.2458], ["H", 0.5, 0.8333, 0.2458], ["H", 0.6667, 0.6667, 0.2458], ["H", 0.6667, 0.1667, 0.2458], ["H", 0.8333, 0.5, 0.2458], ["H", 0.0, 0.8333, 0.2458], ["H", 1.0, 0.3333, 0.2458], ["Ge", 0.4658, 0.697, 0.8384], ["Ge", 0.6094, 0.9609, 0.8032], ["O", 0.8222, 0.4569, 0.7721], ["O", 0.8162, 0.8133, 0.701], ["O", 0.0157, 0.6166, 0.924], ["O", 0.1853, 0.6968, 0.7665], ["O", 0.6646, 0.2653, 0.8646], ["O", 0.1052, 0.0204, 0.708], ["O", 0.6804, 0.8461, 0.9624], ["O", 0.1968, 0.5121, 0.9118], ["Ge", 0.8416, 0.5029, 0.9464], ["Ge", 0.8433, 0.0022, 0.9485], ["O", 0.5274, 0.3513, 0.8132], ["Ge", 0.0413, 0.0224, 0.9055], ["O", 0.661, 0.2418, 0.7381], ["O", 0.4555, 0.1681, 0.6575], ["Ge", 0.5213, 0.691, 0.9509], ["O", 0.5272, 0.5455, 0.9623], ["O", 0.3129, 0.6763, 0.8212], ["O", 0.3123, 0.3116, 0.8515], ["O", 0.773, 0.4244, 0.6514], ["Ge", 0.0967, 0.4148, 0.7195], ["O", 0.6628, 0.3364, 0.9628], ["O", 0.4667, 0.873, 0.7811], ["O", 0.2095, 0.2175, 0.7535], ["O", 0.2068, 0.2254, 0.6555], ["O", 0.1422, 0.5708, 0.7028], ["Ge", 0.9595, 0.8809, 0.7232], ["O", 0.4216, 0.1176, 0.7786], ["O", 0.5147, 0.7084, 0.9159], ["O", 0.9401, 0.4435, 0.964], ["Ge", 0.159, 0.8082, 0.7442], ["O", 0.5686, 0.5347, 0.6073], ["O", 0.1283, 0.2913, 0.7045], ["O", 0.6335, 0.7589, 0.7481], ["O", 0.8024, 0.1357, 0.6121], ["O", 0.0856, 0.6125, 0.8678], ["Ge", 0.2979, 0.7709, 0.7941], ["O", 0.4972, 0.9611, 0.6165], ["O", 0.9786, 0.9924, 0.9642], ["O", 0.7487, 0.4474, 0.9146], ["Ge", 0.826, 0.9909, 0.6202], ["O", 0.6144, 0.1115, 0.8184], ["O", 0.8542, 0.645, 0.6109], ["O", 0.5367, 0.5664, 0.6961], ["O", 0.3194, 0.6705, 0.6106], ["Ge", 0.3667, 0.5665, 0.9015], ["O", 0.3352, 0.1808, 0.6086], ["O", 0.5185, 0.5766, 0.8332], ["Ge", 0.0576, 0.5259, 0.8979], ["O", 0.2936, 0.4048, 0.7991], ["O", 0.9841, 0.0144, 0.6084], ["O", 0.8226, 0.136, 0.9615], ["Ge", 0.0181, 0.7502, 0.6306], ["O", 0.8175, 0.9653, 0.6558], ["O", 0.3621, 0.0755, 0.8557], ["O", 0.5025, 0.4129, 0.6518], ["O", 0.2885, 0.2831, 0.9699], ["Ge", 0.8092, 0.4317, 0.7382], ["Ge", 0.552, 0.1796, 0.9438], ["Ge", 0.7382, 0.1777, 0.7145], ["O", 0.2518, 0.8783, 0.813], ["O", 0.4281, 0.5003, 0.7476], ["Ge", 0.6831, 0.4992, 0.6266], ["O", 0.1877, 0.0892, 0.8152], ["O", 0.3933, 0.4278, 0.9108], ["O", 0.9205, 0.3511, 0.8951], ["Ge", 0.5377, 0.1012, 0.8531], ["O", 0.6853, 0.8413, 0.607], ["O", 0.7588, 0.4966, 0.7125], ["Ge", 0.5014, 0.5815, 0.6603], ["O", 0.3724, 0.6867, 0.9636], ["O", 0.9901, 0.7422, 0.7309], ["O", 0.1779, 0.3599, 0.6098], ["O", 0.837, 0.6408, 0.962], ["O", 0.4919, 0.0335, 0.9635], ["O", 0.6811, 0.1907, 0.6831], ["Ge", 0.4136, 0.4044, 0.8228], ["Ge", 0.4202, 0.7931, 0.6345], ["O", 0.3775, 0.6526, 0.8698], ["O", 0.4158, 0.199, 0.9298], ["Ge", 0.2603, 0.0216, 0.7924], ["Ge", 0.3559, 0.2303, 0.6416], ["Ge", 0.2713, 0.389, 0.7642], ["O", 0.4946, 0.9351, 0.8613], ["O", 0.0488, 0.6366, 0.6507], ["Ge", 0.9512, 0.4618, 0.6417], ["O", 0.2711, 0.8556, 0.7163], ["O", 0.3764, 0.2578, 0.7073], ["Ge", 0.508, 0.6414, 0.7251], ["O", 0.9084, 0.343, 0.7226], ["O", 0.7408, 0.0277, 0.7216], ["Y", 0.5739, 0.3419, 0.6906], ["O", 0.9456, 0.4385, 0.6072], ["O", 0.3149, 0.5105, 0.6597], ["O", 0.9138, 0.9508, 0.7509], ["O", 0.6995, 0.6457, 0.6536], ["Ge", 0.1741, 0.3618, 0.6446], ["O", 0.6396, 0.1577, 0.916], ["O", 0.535, 0.7529, 0.6527], ["O", 0.4301, 0.7345, 0.7137], ["Ge", 0.3215, 0.286, 0.934], ["Ge", 0.1323, 0.8051, 0.9286], ["Y", 0.624, 0.276, 0.7881], ["Ge", 0.2367, 0.1309, 0.8498], ["Ge", 0.746, 0.3077, 0.8971], ["O", 0.1487, 0.4375, 0.7537], ["Ge", 0.2938, 0.736, 0.6961], ["O", 0.1553, 0.8437, 0.6094], ["O", 0.2635, 0.845, 0.9056], ["O", 0.0191, 0.3614, 0.6569], ["Y", 0.6355, 0.169, 0.6376], ["O", 0.1745, 0.8501, 0.9619], ["O", 0.3316, 0.8105, 0.6637], ["Ge", 0.7506, 0.9368, 0.7502], ["O", 0.7457, 0.0276, 0.7796], ["O", 0.6175, 0.8449, 0.8259], ["O", 0.09, 0.0354, 0.8701], ["O", 0.1546, 0.9364, 0.7643], ["Ge", 0.8261, 0.8169, 0.6655], ["O", 0.6432, 0.3333, 0.609], ["O", 0.1575, 0.1834, 0.9191], ["O", 0.8741, 0.0016, 0.9132], ["Ge", 0.2092, 0.1951, 0.7175], ["O", 0.9889, 0.8454, 0.6553], ["O", 0.0246, 0.8648, 0.915], ["Y", 0.2646, 0.8139, 0.8637]]}, "definitions": "The barrier for holes is the channel's valence edge less the insulator's, and that for electrons is the insulator's conduction edge less the channel's. By our own rule, the glass's valence edge passes over one filled level for every 20 anions, which in oxides usually puts it 0.2 to 0.7 eV under the highest, and with nitrogen can put it further. Its conduction edge passes over up to as many empty levels that are spread over fewer than ten atoms.", "run_times": ["r²SCAN and HSE06 on the channel's crystal (4 atoms): 11 s on 16 vCPUs (Intel Xeon).", "melt, quench and vibrations of the glass with PET-MAD, 6 runs (112 atoms): 849 to 1,936 s each on 4 vCPUs (AMD EPYC, Intel Xeon).", "r²SCAN relaxation of the glass in the DFT code, 6 runs (112 atoms): 132 to 622 s each on 16 vCPUs (AMD EPYC, Intel Xeon).", "levels of the glass in the DFT code, once with HSE06 and twice with dielectric-dependent PBE0, 6 runs (112 atoms): 370 to 989 s each on 16 vCPUs (AMD EPYC, Intel Xeon).", "melt and quench of the insulator on the channel with PET-MAD, 10 runs (295 atoms): 772 to 1,711 s each on 16 vCPUs (AMD EPYC, Intel Xeon).", "r²SCAN relaxation of the stack in the DFT code, 10 runs (385 atoms): 399 to 1,379 s each on 16 vCPUs (AMD EPYC, Intel Xeon)."]}